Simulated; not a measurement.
{"series": "Ions by the loss of Cp from MoCp(OMe)ₙ, in the gas", "what_changes": "the number of OMe ligands, n", "about": "These values are gathered from the members' own records, and the series may have further members that aren't given here. A pair of members is compared in the methods that have both. The methods disagree on it if two put it in opposite orders, each by more than any stated margin, and it's otherwise too close to tell if one is within that margin. Signs are counted likewise. A percentage is null where the mean size is within the margin. Agreement between methods doesn't show that they're right.", "quantities": [{"quantity": "the threshold at 0 K of dissociative attachment, with the electron on what is lost, in eV", "methods_and_checks": ["A threshold is the least energy that an electron has to bring for the parts at rest, with no barrier or resonance calculated, and a negative one means that the step gives out energy. Single points in PySCF, in a triple-zeta basis with diffuse functions (quadruple zeta for CCSD(T)), on ωB97X-D3(BJ) structures, with a shared spin–orbit shift and, unless the value is vertical, zero-point energy. A member may never have been made. Each ion has the lowest form that any start reached. Other isomers weren't searched for, and may lie lower. Thresholds of attachment aren't checked against measurements."], "members": [{"member": "e⁻ + MoCp → Mo + Cp⁻", "ωB97M-V": 0.59, "PBE0-D3(BJ)": 0.47, "r²SCAN-D4": 0.41, "B2GP-PLYP-D3(BJ)": 0.65, "CCSD(T)": 0.54}, {"member": "e⁻ + MoCp(OMe) → Mo(OMe) + Cp⁻", "ωB97M-V": 2.42, "PBE0-D3(BJ)": 2.33, "r²SCAN-D4": 2.18, "B2GP-PLYP-D3(BJ)": 2.64, "CCSD(T)": 2.57}, {"member": "e⁻ + MoCp(OMe)2 → Mo(OMe)2 + Cp⁻", "note": "The methods disagree on the spin of Mo(OMe)2: the quintet is lower in PBE0-D3(BJ) and r²SCAN-D4, by up to 0.38 eV. The relaxed Mo(OMe)2 is taken as the triplet in every method.", "ωB97M-V": 1.85, "PBE0-D3(BJ)": 2.06, "r²SCAN-D4": 2.12, "B2GP-PLYP-D3(BJ)": 1.88}], "agreement": {"margin": 0.05, "all methods": {"on_each_member's_sign": {"agree": 3, "disagree": 0}, "on_each_pair's_order": {"agree": 3, "disagree": 0}}, "PBE0-D3(BJ) against ωB97M-V": {"on_each_member's_sign": {"agree": 3, "disagree": 0}, "on_each_pair's_order": {"agree": 3, "disagree": 0}, "mean_difference": 0.0, "mean_absolute_difference_as_percent_of_the_mean_size": 8.6, "mean_absolute_difference_in_changes_between_members_as_percent_of_their_mean_size": 18.0}, "r²SCAN-D4 against ωB97M-V": {"on_each_member's_sign": {"agree": 3, "disagree": 0}, "on_each_pair's_order": {"agree": 3, "disagree": 0}, "mean_difference": -0.05, "mean_absolute_difference_as_percent_of_the_mean_size": 14.2, "mean_absolute_difference_in_changes_between_members_as_percent_of_their_mean_size": 27.9}, "B2GP-PLYP-D3(BJ) against ωB97M-V": {"on_each_member's_sign": {"agree": 3, "disagree": 0}, "on_each_pair's_order": {"agree": 3, "disagree": 0}, "mean_difference": 0.103, "mean_absolute_difference_as_percent_of_the_mean_size": 6.4, "mean_absolute_difference_in_changes_between_members_as_percent_of_their_mean_size": 10.4}, "CCSD(T) against ωB97M-V": {"on_each_member's_sign": {"agree": 2, "disagree": 0}, "on_each_pair's_order": {"agree": 1, "disagree": 0}, "mean_difference": 0.05, "mean_absolute_difference_as_percent_of_the_mean_size": 6.6, "mean_absolute_difference_in_changes_between_members_as_percent_of_their_mean_size": 10.9}}}, {"quantity": "the threshold at 0 K of dissociative ionisation, in eV", "methods_and_checks": ["A threshold is the least energy that an electron has to bring for the parts at rest, with no barrier or resonance calculated, and a negative one means that the step gives out energy. Single points in PySCF, in a triple-zeta basis with diffuse functions (quadruple zeta for CCSD(T)), on ωB97X-D3(BJ) structures, with a shared spin–orbit shift and, unless the value is vertical, zero-point energy. A member may never have been made. Each ion has the lowest form that any start reached. Other isomers weren't searched for, and may lie lower. The check that follows covers only the members that are marked as within it. On 16 measured thresholds of dissociative ionisation (of halomethanes, three hydrides and three carbonyls), ωB97M-V is off by a mean of 0.25 eV (2.1%), which passes the limit of 3% that was set beforehand, as do its trends."], "members": [{"member": "e⁻ + MoCp → Mo⁺ + Cp + 2 e⁻", "ωB97M-V": 9.29, "PBE0-D3(BJ)": 9.4, "r²SCAN-D4": 9.57, "B2GP-PLYP-D3(BJ)": 9.45, "CCSD(T)": 9.44}, {"member": "e⁻ + MoCp(OMe) → Mo(OMe)⁺ + Cp + 2 e⁻", "ωB97M-V": 11.31, "PBE0-D3(BJ)": 11.24, "r²SCAN-D4": 11.05, "B2GP-PLYP-D3(BJ)": 11.51, "CCSD(T)": 11.49}], "agreement": {"margin": 0.05, "all methods": {"on_each_member's_sign": {"agree": 2, "disagree": 0}, "on_each_pair's_order": {"agree": 1, "disagree": 0}}, "PBE0-D3(BJ) against ωB97M-V": {"on_each_member's_sign": {"agree": 2, "disagree": 0}, "on_each_pair's_order": {"agree": 1, "disagree": 0}, "mean_difference": 0.02, "mean_absolute_difference_as_percent_of_the_mean_size": 0.9, "mean_absolute_difference_in_changes_between_members_as_percent_of_their_mean_size": 8.9}, "r²SCAN-D4 against ωB97M-V": {"on_each_member's_sign": {"agree": 2, "disagree": 0}, "on_each_pair's_order": {"agree": 1, "disagree": 0}, "mean_difference": 0.01, "mean_absolute_difference_as_percent_of_the_mean_size": 2.6, "mean_absolute_difference_in_changes_between_members_as_percent_of_their_mean_size": 26.7}, "B2GP-PLYP-D3(BJ) against ωB97M-V": {"on_each_member's_sign": {"agree": 2, "disagree": 0}, "on_each_pair's_order": {"agree": 1, "disagree": 0}, "mean_difference": 0.18, "mean_absolute_difference_as_percent_of_the_mean_size": 1.7, "mean_absolute_difference_in_changes_between_members_as_percent_of_their_mean_size": 2.0}, "CCSD(T) against ωB97M-V": {"on_each_member's_sign": {"agree": 2, "disagree": 0}, "on_each_pair's_order": {"agree": 1, "disagree": 0}, "mean_difference": 0.165, "mean_absolute_difference_as_percent_of_the_mean_size": 1.6, "mean_absolute_difference_in_changes_between_members_as_percent_of_their_mean_size": 1.5}}}, {"quantity": "the threshold at 0 K of dissociative attachment, with the electron on what remains, in eV", "methods_and_checks": ["A threshold is the least energy that an electron has to bring for the parts at rest, with no barrier or resonance calculated, and a negative one means that the step gives out energy. Single points in PySCF, in a triple-zeta basis with diffuse functions (quadruple zeta for CCSD(T)), on ωB97X-D3(BJ) structures, with a shared spin–orbit shift and, unless the value is vertical, zero-point energy. A member may never have been made. Each ion has the lowest form that any start reached. Other isomers weren't searched for, and may lie lower. Thresholds of attachment aren't checked against measurements."], "members": [{"member": "e⁻ + MoCp → Mo⁻ + Cp", "ωB97M-V": 1.76, "PBE0-D3(BJ)": 1.86, "r²SCAN-D4": 1.77, "B2GP-PLYP-D3(BJ)": 1.92, "CCSD(T)": 1.66}, {"member": "e⁻ + MoCp(OMe) → Mo(OMe)⁻ + Cp", "ωB97M-V": 3.47, "PBE0-D3(BJ)": 3.56, "r²SCAN-D4": 3.4, "B2GP-PLYP-D3(BJ)": 3.85, "CCSD(T)": 3.59}], "agreement": {"margin": 0.05, "all methods": {"on_each_member's_sign": {"agree": 2, "disagree": 0}, "on_each_pair's_order": {"agree": 1, "disagree": 0}}, "PBE0-D3(BJ) against ωB97M-V": {"on_each_member's_sign": {"agree": 2, "disagree": 0}, "on_each_pair's_order": {"agree": 1, "disagree": 0}, "mean_difference": 0.095, "mean_absolute_difference_as_percent_of_the_mean_size": 3.6, "mean_absolute_difference_in_changes_between_members_as_percent_of_their_mean_size": 0.6}, "r²SCAN-D4 against ωB97M-V": {"on_each_member's_sign": {"agree": 2, "disagree": 0}, "on_each_pair's_order": {"agree": 1, "disagree": 0}, "mean_difference": -0.03, "mean_absolute_difference_as_percent_of_the_mean_size": 1.5, "mean_absolute_difference_in_changes_between_members_as_percent_of_their_mean_size": 4.7}, "B2GP-PLYP-D3(BJ) against ωB97M-V": {"on_each_member's_sign": {"agree": 2, "disagree": 0}, "on_each_pair's_order": {"agree": 1, "disagree": 0}, "mean_difference": 0.27, "mean_absolute_difference_as_percent_of_the_mean_size": 10.3, "mean_absolute_difference_in_changes_between_members_as_percent_of_their_mean_size": 12.9}, "CCSD(T) against ωB97M-V": {"on_each_member's_sign": {"agree": 2, "disagree": 0}, "on_each_pair's_order": {"agree": 1, "disagree": 0}, "mean_difference": 0.01, "mean_absolute_difference_as_percent_of_the_mean_size": 4.2, "mean_absolute_difference_in_changes_between_members_as_percent_of_their_mean_size": 12.9}}}]}